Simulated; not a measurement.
{"formula": "CsPdAlF6", "space_group": "Pnma", "property": "lattice thermal conductivity", "of": {"temperature_K": 600}, "method": {"name": "the phonons' Boltzmann equation with three-phonon, four-phonon and isotope scattering but none by spins, and wave-like tunnelling between branches, on forces from r²SCAN", "program": "The DFT code, phono3py 4.13 and FourPhonon 1.3, with our own scripts for the force constants", "known_error": "In our tests near 300 K, some in PBEsol, crystals that were too anharmonic for this method or had imaginary modes came out at 0.3 to 4 times the measured value."}, "notes": ["The crystal is taken as perfectly ordered, and any mixing of its elements on one kind of site, as in a solid solution, would usually lower the conductivity, and greatly if their masses differ widely.", "The forces are those of the antiferromagnetic state that was calculated, at 0 K. Heat that the spins carry is left out, and so is their scattering of phonons. That scattering would lower the lattice's part, above all where the spins are disordered. In our test at 300 K, MnF₂, MnO and MnTe, and NiO and Fe₂O₃ with a U, came out at 0.7 to 1.4 times their measured conductivities, but Cr₂O₃ at 3.4 times.", "An element's sites are numbered in the order in which the structure lists them.", "Wavevectors q are in the reciprocal axes of the conventional cell.", "The remaining notes are on the crystal's structure and ground state.", "r²SCAN can choose the wrong magnetic order, or give one to a crystal that really has none."], "caution": "Some of these results are doubtful; see the notes after them.", "values": {"conductivity_W_per_m_K": null}, "structure": {"cell": {"a": 7.562, "b": 7.18, "c": 10.208}, "sites": [["Cs", "4c", 0.0009, 0.25, 0.3578], ["Pd", "4c", 0.2491, 0.25, 0.7496], ["Al", "4a", 0, 0, 0], ["F", "4c", 0.0008, 0.25, 0.0222], ["F", "4c", 0.4989, 0.25, 0.8482], ["F", "8d", 0.1676, 0.0172, 0.8754], ["F", "8d", 0.1696, 0.518, 0.1231]], "relaxed_in": "r²SCAN", "starting_structure": "a calculated one from the Materials Project"}, "ground_state": {"method": "r²SCAN", "program": "dft", "energy_above_hull_meV_per_atom": 0, "magnetic_order": "antiferromagnetic"}, "notes_on_the_results": {"notes": ["The conductivity isn't settled, since at 600 K the calculated widths of its phonons are on average 12.5% of their frequencies, and we trust this perturbation theory only up to 8%. Without four-phonon scattering, whose calculated rates are unsure once they are so high, the mean width would be 6.4%. The fitted force constants give no imaginary phonon.", "The solution itself came to 0.87 W/(m K), as a mean over directions. That and the figures below may be far off, and count as no values. In our tests, crystals that were too anharmonic mostly came out at 0.4 to 0.9 times their measured conductivities, but CuI at 4 times. The force constants were fitted to the forces in 40 randomly displaced supercells, with Born charges found by perturbation theory with PBEsol+U, on the crystal as relaxed in that, with a U of 3.5 eV on Pd.", "By direction, the solution came to 0.69 W/(m K) along a, 1.26 along b and 0.64 along c.", "The heat capacity is 2.56 MJ/(m³ K). In displacements as large as classical thermal motion's, the cubic forces are 27% of the harmonic ones. The strongest bonds set that figure, which says little of a loosely held atom. Over all the modes, most of which carry little heat, the phonons' widths are on average 12.5% of their frequencies, and would be 6.4% without four-phonon scattering. Four-phonon collisions make 32% of the scattering of those that carry the heat.", "Half of the heat is carried by phonons below 227 cm⁻¹, and nine tenths below 550, in a spectrum that reaches 689. Half is carried by free paths of over 0.54 nm, in modes that hold 8.0% of the heat capacity. Half is carried by phonons that are faster than 1.9 km/s, and half by those that live longer than 0.28 ps. These medians follow whichever modes still carry the heat, so more scattering can raise them.", "By frequency, in steps of 100 cm⁻¹ from zero, the shares of the heat are 33, 15, 13, 11, 11 and 13%, with 5% above 600. By branch, counted from the lowest at each wavevector, the first 6 carry 8, 3, 7, 2, 3 and 0%, and the other 102 together 77%.", "These are the 8 modes with the largest shares of the heat on this mesh of 125 wavevectors, each with its number of equivalent wavevectors, its frequency, speed and lifetime, and their joint share: branch 1 at q = (0, 0, 1/5), ×2, 14 cm⁻¹, 2.0 km/s, 23 ps, 3.7%; branch 1 at q = (1/5, 0, 0), ×2, 18 cm⁻¹, 1.9 km/s, 9.9 ps, 2.4%; branch 3 at q = (0, 0, 1/5), ×2, 20 cm⁻¹, 2.7 km/s, 6.0 ps, 1.8%; branch 3 at q = (0, 1/5, 0), ×2, 27 cm⁻¹, 2.5 km/s, 3.9 ps, 1.6%; branch 5 at q = (0, 1/5, 0), ×2, 42 cm⁻¹, 2.7 km/s, 2.8 ps, 1.4%; branch 4 at q = (0, 0, 1/5), ×2, 27 cm⁻¹, 3.8 km/s, 2.3 ps, 1.4%; branch 3 at q = (0, 1/5, 1/5), ×4, 29 cm⁻¹, 2.1 km/s, 2.6 ps, 1.2%; branch 5 at q = (1/5, 0, 0), ×2, 34 cm⁻¹, 3.5 km/s, 1.4 ps, 1.1%. The modes nearest Γ also stand for the longer waves that the mesh misses, so their shares, and those of the lowest frequencies, depend on the mesh. The four-phonon rates are sampled at random, so the lifetime and share of a mode that is scattered mostly that way can be far off.", "It would be 29% higher without four-phonon scattering, the same with one isotope of each element, and 1% lower by relaxation times, which treat every collision as resisting the flow. Tunnelling between modes gives 57% of it, or 0.49 W/(m K), which is left out of the shares of the heat above. Our own correction for the longest sound waves, which phono3py's mesh samples poorly, gives 3% of the conductivity. In grains of 100 nm, whose walls scatter every phonon, it is 0.85 W/(m K), or 98% as much. That includes 0.49 W/(m K) of tunnelling, which was calculated again with the walls' scattering added to the modes' widths. Of the heat in those grains, tunnelling aside, half is carried below 241 cm⁻¹ and nine tenths below 550, and the lowest three branches carry 16%. With tunnelling, the conductivity within such a grain is 0.68 W/(m K) along a, 1.26 along b and 0.62 along c. Tunnelling isn't calculated again for the mean values without four-phonon scattering and with one isotope of each element, but is held at 0.49 W/(m K).", "By the fitted force constants, the lowest optical mode at Γ is 9 cm⁻¹, with 46% of its kinetic energy on F (19% on F4 and 19% on F3), 29% on Cs and 25% on Pd; and the lowest mode of the waves that double the cell, at q = (0, 0, 1/2), is 24 cm⁻¹, moving the atoms mostly along a, with 45% of its kinetic energy on Cs, 32% on F (12% on F4 and 12% on F3) and 22% on Pd. Under 40 cm⁻¹ the fit can be off by tens of cm⁻¹, and can hide a weak instability. A mode can be low because its atoms are heavy, so these shares needn't show which atom is held most loosely.", "At 600 K its phonons are strongly damped. Heat then also shifts their frequencies, which is left out, and can change the value by a third or more.", "In its harmonic spectrum, by frozen waves, a mode at Γ or on the zone's boundary is too soft, beside the calculation's noise, to be sure of its frequency or that it's real.", "The remaining notes are on the crystal's structure and ground state.", "The crystal's structure is within 0.1 Å of space group Imma.", "Without a U, the gap in r²SCAN of a compound with moments on an open d shell can be several times too narrow."]}, "run_times": {"this_property": ["Drawing of randomly displaced supercells: 3 s on 4 vCPUs (AMD EPYC).", "r²SCAN single point, 44 runs (spin-polarised): from 28 s (108 atoms, 4 k-points) to 3.3 min (180 atoms, 9 k-points) on 16 vCPUs (AMD EPYC), summing to 56 min.", "PBEsol+U single point, 2 runs (spin-polarised): 11 s (18 atoms, 144 k-points) and 13 s (36 atoms, 24 k-points) on 16 vCPUs (AMD EPYC).", "PBEsol+U relaxation, 2 runs (36 atoms, spin-polarised): 32 s (72 k-points, 2 steps) and 47 s (24 k-points, 10 steps) on 16 vCPUs (AMD EPYC).", "PBEsol+U single point with band energies, 2 runs (18 atoms, 144 k-points, spin-polarised): 17 s (bands at 78 k-points) and 20 s (bands at 52 k-points) on 16 vCPUs (AMD EPYC).", "PBEsol+U DFPT permittivity and Born charges with their ground state (18 atoms, 72 k-points, further k-points of its own for the field's response, spin-polarised): 36 s on 16 vCPUs (AMD EPYC).", "phono3py and FourPhonon, phonon Boltzmann transport with three-phonon scattering and randomly sampled four-phonon processes, after a fit of force constants to given forces (36 atoms, 125 three-phonon q-points): 6.2 min on 16 vCPUs (AMD EPYC).", "Together these used 17 vCPU-hours."]}}